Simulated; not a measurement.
{"reaction": "SiMe3(OEt) → SiMe3 + OEt", "what": "Loss of OEt from ethoxytrimethylsilane as a radical, in the gas", "ligands": {"Me": "methyl", "OEt": "ethoxo"}, "about": "Each species is calculated as one uncharged molecule in vacuum, in its lowest form found, whatever its form in a real solid, liquid or vapour. Molecules are chosen to fill series, and some have never been made.", "series": ["Loss of OEt from MMe3(OEt) as a radical, in the gas", "Loss of X from SiMe3X as a radical, in the gas", "Loss of OEt from Si(OEt)Z3 as a radical, in the gas"], "method": {"program": "The DFT code, in Gaussian basis sets, with all electrons and scalar relativity (X2C).", "structures": "Shapes, conformers and spins were searched with the learned potential OrbMol-v2. The lowest few of each spin were then relaxed in PBE0-D3(BJ), which also gave the harmonic vibrations. That used x2c-TZVPPall on C and H, and the energies' basis on other atoms.", "energies": "Single points on those structures, each with a search for lower electronic states, in x2c-TZVPPall (quadruple zeta from K on) with added diffuse functions, and with no counterpoise correction. Open shells are unrestricted, and so is a singlet where that lowers it. Each species has the spin that is lowest in ωB97M-V, which is the main method. ωB97M(2) is a double hybrid.", "CCSD(T)": "On restricted Hartree–Fock orbitals, in x2c-TZVPPall, plus MP2's change on going to x2c-QZVPPall with added diffuse functions. Hf to Hg instead have cc-pwCVTZ-PP and cc-pwCVQZ-PP, with core potentials. The valence is correlated, with any shells just under it, and the rest is frozen. It isn't extrapolated to a complete basis.", "thermal_terms": "An ideal gas at 1 bar, of rigid rotors with PBE0-D3(BJ)'s unscaled harmonic vibrations. The entropy of modes under about 100 cm⁻¹ is damped by Grimme's formula. Only one conformer counts, so entropies and free energies of floppy molecules are rough. All the methods share these terms, and the spin–orbit shift.", "charges_and_bond_orders": "Intrinsic charges and spin populations come from the DFT code's own form of intrinsic atomic orbitals, and bond orders are Wiberg–Mayer indices in similar orbitals.", "spin_orbit_coupling": "Only degenerate radicals' first-order lowering is counted, from their PBE0 orbitals, or for a free atom from the DFT code's built-in PBE atom."}, "check_against_measurements": "This reaction counts as unchecked, as the check had too few cases like it. On 36 measured main-group bond enthalpies (nearly all to H, halogens or alkyls, and none of them to Ga or In), ωB97M-V is off by a mean of 10 kJ/mol (3.1%), and passes the marks that were set beforehand.", "check_of_the_search": "Of 139 random reactions that were searched again, with 2.5 times the effort and other random starts, 0 of 263 species and 2 of 32 saddles came out over 4 kJ/mol lower. The largest fall in a barrier was 41 kJ/mol (13%). The reaction enthalpies moved by a mean of 0.1 kJ/mol (0.04%). That leaves out 1 whose repeat hadn't ended.", "products_less_reactants": {"enthalpy_at_298_K_kJ_per_mol": {"ωB97M-V": 492.9, "PBE0-D3(BJ)": 459.3, "r²SCAN-D4": 455.8, "ωB97M(2)": 495.2, "CCSD(T)": 496.7}, "agreement": "The 5 values agree on its sign. They span 41 kJ/mol, or 8% of ωB97M-V's.", "its_parts_kJ_per_mol": {"ωB97M-V electronic energy": 509.8, "spin–orbit shift": 0.0, "PBE0-D3(BJ) zero-point energy": -19.7, "heating to 298 K": 2.7}, "PBE0-D3(BJ)_entropy_at_298_K_J_per_mol_K": 185, "ωB97M-V_Gibbs_energy_at_1_bar_kJ_per_mol": {"298 K": 438, "500 K": 398, "700 K": 359}, "D3(BJ)_dispersion's_part_of_PBE0's_value_kJ_per_mol": 10.2}, "the_broken_bond_in_PBE0-D3(BJ)": {"ligand": "OEt", "distances_Å": {"Si–O": 1.655}, "bond_order": 0.77, "relaxed_force_constant_N_per_m": 434, "ligand's_intrinsic_charge_e": -0.46, "ligand's_Bader_charge_e": -0.83, "electronic_energy_to_part_the_unrelaxed_fragments_kJ_per_mol": 486, "their_relaxation_afterwards_kJ_per_mol": {"the rest": -1, "the ligand": -10}}, "ceilings_on_the_rate": {"method": "A rough ceiling, as no path was searched: the equilibrium constant, times the rate at which the two products would rejoin if every collision of hard spheres 5 Å across did so, and at most kT/h. A barrier to rejoining, a change of spin or the need to line up makes the real rate lower, perhaps by powers of ten. It's the forward rate alone, in the high-pressure limit, so a small molecule at a reactor's pressure can be far slower, and a surface far faster. The rates aren't checked against measurements, and an error of 10 kJ/mol changes one 8-fold at 300 °C. The methods share their entropies, whose error can be tenfold too, and isn't in the spread.", "200 °C": {"log10_of_the_rate_per_s": {"ωB97M-V": -34.7, "PBE0-D3(BJ)": -31.0, "r²SCAN-D4": -30.6, "ωB97M(2)": -35.0, "CCSD(T)": -35.1}, "spread_across_methods_in_powers_of_ten": 4.5, "in_ωB97M-V": {"set_by": "the products' parting", "ΔH_kJ_per_mol": 492, "log10_of_the_prefactor_of_exp(−ΔH/RT)_per_s": 19.7}}, "300 °C": {"log10_of_the_rate_per_s": {"ωB97M-V": -25.2, "PBE0-D3(BJ)": -22.1, "r²SCAN-D4": -21.8, "ωB97M(2)": -25.4, "CCSD(T)": -25.5}, "spread_across_methods_in_powers_of_ten": 3.7, "in_ωB97M-V": {"set_by": "the products' parting", "ΔH_kJ_per_mol": 492, "log10_of_the_prefactor_of_exp(−ΔH/RT)_per_s": 19.6}}, "400 °C": {"log10_of_the_rate_per_s": {"ωB97M-V": -18.5, "PBE0-D3(BJ)": -15.9, "r²SCAN-D4": -15.6, "ωB97M(2)": -18.7, "CCSD(T)": -18.8}, "spread_across_methods_in_powers_of_ten": 3.2, "in_ωB97M-V": {"set_by": "the products' parting", "ΔH_kJ_per_mol": 491, "log10_of_the_prefactor_of_exp(−ΔH/RT)_per_s": 19.6}}}, "species": [{"species": "SiMe3(OEt)", "name": "ethoxytrimethylsilane", "formula": "C5H14OSi", "spin": "singlet", "starts_relaxed": {"by the learned potential": 32, "by DFT, until clearly higher": 3}, "in_PBE0-D3(BJ)": {"bonds_to_the_centre": [{"ligand": "Me", "count": 3, "distances_Å": {"Si–C": 1.87}, "bond_order": 0.85, "relaxed_force_constant_N_per_m": 284, "ligand's_intrinsic_charge_e": -0.32}, {"ligand": "OEt", "count": 1, "distances_Å": {"Si–O": 1.655}, "bond_order": 0.77, "relaxed_force_constant_N_per_m": 434, "ligand's_intrinsic_charge_e": -0.46}], "angles_degrees": {"C–Si–C": [109, 111], "C–Si–O": [105, 110]}, "centre's_charge_e": {"intrinsic": 1.39, "Bader": 2.97}, "dipole_moment_D": 0.94, "highest_filled_level_eV": -7.56, "orbital_gap_eV": 7.32, "zero_point_energy_kJ_per_mol": 476.3, "entropy_at_298_K_J_per_mol_K": 431, "strongest_harmonic_infrared_bands_[cm⁻¹,km/mol]": [[859, 210], [876, 125], [977, 99], [1157, 278], [1274, 131]], "atoms_Å": "Si 0.000 0.000 0.000; C 1.432 -0.939 -0.753; H 2.296 -0.283 -0.886; H 1.747 -1.771 -0.119; H 1.164 -1.343 -1.732; C 0.494 0.634 1.689; H 1.338 1.324 1.610; H 0.799 -0.179 2.352; H -0.332 1.166 2.165; C -0.539 1.396 -1.106; H -0.844 1.019 -2.084; H -1.387 1.929 -0.671; H 0.272 2.113 -1.256; C -2.707 -2.814 0.778; C -1.345 -2.174 0.883; O -1.324 -0.986 0.127; H -3.476 -2.138 1.154; H -2.939 -3.048 -0.262; H -2.743 -3.738 1.358; H -1.114 -1.959 1.935; H -0.577 -2.869 0.519"}}, {"species": "SiMe3", "name": "trimethylsilicon", "formula": "C3H9Si", "spin": "doublet", "⟨S²⟩_in_ωB97M-V": 0.751, "starts_relaxed": {"by the learned potential": 16, "by DFT, until clearly higher": 1}, "in_PBE0-D3(BJ)": {"bonds_to_the_centre": [{"ligand": "Me", "count": 3, "distances_Å": {"Si–C": 1.879}, "bond_order": 0.93, "relaxed_force_constant_N_per_m": 273, "ligand's_intrinsic_charge_e": -0.28}], "angles_degrees": {"C–Si–C": [110]}, "centre's_charge_e": {"intrinsic": 0.85, "Bader": 2.1}, "centre's_intrinsic_spin_population": 0.89, "dipole_moment_D": 0.73, "highest_filled_level_eV": -5.2, "orbital_gap_eV": 3.71, "zero_point_energy_kJ_per_mol": 287.4, "entropy_at_298_K_J_per_mol_K": 337, "strongest_harmonic_infrared_bands_[cm⁻¹,km/mol]": [[725, 30], [860, 192], [1261, 46], [3029, 30], [3112, 22]], "atoms_Å": "Si 0.000 0.000 0.000; C 0.054 0.152 1.872; H -0.564 -0.611 2.349; H 1.072 0.048 2.250; H -0.323 1.133 2.182; C 1.090 1.308 -0.794; H 0.731 2.309 -0.529; H 1.080 1.225 -1.882; H 2.124 1.222 -0.457; C -1.767 0.159 -0.618; H -2.412 -0.603 -0.177; H -2.173 1.140 -0.350; H -1.819 0.059 -1.704"}}, {"species": "OEt", "name": "ethoxyl radical", "formula": "C2H5O", "smiles": "CC[O]", "spin": "doublet", "⟨S²⟩_in_ωB97M-V": 0.754}], "run_times": ["search over shapes, conformers and spins, with the learned potential OrbMol-v2, 3 runs (8 to 21 atoms): 18 to 142 s each on 4 vCPUs (AMD EPYC).", "PBE0-D3(BJ) relaxations and vibrations, in the DFT code (21 atoms): 62 s on 8 vCPUs (AMD EPYC).", "single points in four functionals, with PBE0's charges and bond orders, in the DFT code (21 atoms): 72 s on 8 vCPUs (AMD EPYC).", "PBE0-D3(BJ) relaxations and vibrations, in the DFT code, 2 runs (8 to 13 atoms): 30 to 45 s each on 4 vCPUs (AMD EPYC).", "single points in four functionals, with PBE0's charges and bond orders, in the DFT code, 2 runs (8 to 13 atoms): 31 to 47 s each on 4 vCPUs (AMD EPYC).", "CCSD(T) in a triple-zeta basis, and MP2 in a quadruple-zeta one, in the DFT code, 2 runs (13 to 21 atoms): 43 to 178 s each on 16 vCPUs (AMD EPYC).", "CCSD(T) in a triple-zeta basis, and MP2 in a quadruple-zeta one, in the DFT code (8 atoms): 27 s on 8 vCPUs (AMD EPYC).", "PBE0-D3(BJ) single points of the two unrelaxed fragments, in the DFT code (8 atoms): 9 s on 4 vCPUs (AMD EPYC)."]}